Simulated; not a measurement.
{"reaction": "[Sr(NEt2)2]2 → 2 Sr(NEt2)2", "what": "Splitting the dimer of bis(diethylamido)strontium, in the gas", "ligands": {"NEt2": "diethylamido"}, "about": "Each species is calculated as one uncharged molecule in vacuum, in its lowest form found, whatever its form in a real solid, liquid or vapour. Molecules are chosen to fill series, and some have never been made.", "series": ["Splitting the dimer of M(NEt2)2, in the gas", "Splitting the dimer of SrZ2, in the gas"], "method": {"program": "The DFT code, in Gaussian basis sets, with all electrons and scalar relativity (X2C).", "structures": "Shapes, conformers and spins were searched with the learned potential OrbMol-v2. The lowest few of each spin were then relaxed in PBE0-D3(BJ), which also gave the harmonic vibrations. That used x2c-TZVPPall on C and H, and the energies' basis on other atoms.", "energies": "Single points on those structures, each with a search for lower electronic states, in x2c-TZVPPall (quadruple zeta from K on) with added diffuse functions, and with no counterpoise correction. Open shells are unrestricted, and so is a singlet where that lowers it. Each species has the spin that is lowest in ωB97M-V, which is the main method. ωB97M(2) is a double hybrid.", "thermal_terms": "An ideal gas at 1 bar, of rigid rotors with PBE0-D3(BJ)'s unscaled harmonic vibrations. The entropy of modes under about 100 cm⁻¹ is damped by Grimme's formula. Only one conformer counts, so entropies and free energies of floppy molecules are rough. All the methods share these terms, and the spin–orbit shift.", "charges_and_bond_orders": "Intrinsic charges and spin populations come from the DFT code's own form of intrinsic atomic orbitals, and bond orders are Wiberg–Mayer indices in similar orbitals.", "spin_orbit_coupling": "Its shift is that of self-consistent two-component PBE0, in a triple-zeta basis with spin–orbit core potentials on heavy atoms. A light degenerate radical has its first-order lowering instead, and a free F, Cl or Br atom has its hydride's shift plus that lowering (an atom's from the DFT code's built-in PBE atom)."}, "check_against_measurements": "This reaction counts as unchecked, as the check had too few cases like it. On 20 measured enthalpies of splitting dimers (halides of Li, Na, K, Al, Ga, In, Sn and Fe, and Al2Me6), ωB97M-V is off by a mean of 5 kJ/mol (3.1%), and passes the marks that were set beforehand.", "check_of_the_search": "Of 139 random reactions that were searched again, with 2.5 times the effort and other random starts, 0 of 263 species and 2 of 32 saddles came out over 4 kJ/mol lower. The largest fall in a barrier was 41 kJ/mol (13%). The reaction enthalpies moved by a mean of 0.1 kJ/mol (0.04%). That leaves out 1 whose repeat hadn't ended.", "products_less_reactants": {"enthalpy_at_298_K_kJ_per_mol": {"ωB97M-V": 240.3, "PBE0-D3(BJ)": 225.7, "r²SCAN-D4": 220.4, "ωB97M(2)": 242.4}, "agreement": "The 4 values agree on its sign. They span 22 kJ/mol, or 9% of ωB97M-V's.", "its_parts_kJ_per_mol": {"ωB97M-V electronic energy": 251.3, "spin–orbit shift": 0.0, "PBE0-D3(BJ) zero-point energy": -12.9, "heating to 298 K": 1.9}, "PBE0-D3(BJ)_entropy_at_298_K_J_per_mol_K": 246, "ωB97M-V_Gibbs_energy_at_1_bar_kJ_per_mol": {"298 K": 167, "500 K": 119, "700 K": 72}, "D3(BJ)_dispersion's_part_of_PBE0's_value_kJ_per_mol": 59.8}, "ceilings_on_the_rate": {"method": "A rough ceiling, as no path was searched: the equilibrium constant, times the rate at which the two products would rejoin if every collision of hard spheres 5 Å across did so, and at most kT/h. A barrier to rejoining, a change of spin or the need to line up makes the real rate lower, perhaps by powers of ten. It's the forward rate alone, in the high-pressure limit, so a small molecule at a reactor's pressure can be far slower, and a surface far faster. The rates aren't checked against measurements, and an error of 10 kJ/mol changes one 8-fold at 300 °C. The methods share their entropies, whose error can be tenfold too, and isn't in the spread.", "200 °C": {"log10_of_the_rate_per_s": {"ωB97M-V": -4.6, "PBE0-D3(BJ)": -3.0, "r²SCAN-D4": -2.4, "ωB97M(2)": -4.8}, "spread_across_methods_in_powers_of_ten": 2.4, "in_ωB97M-V": {"set_by": "the products' parting", "ΔH_kJ_per_mol": 238, "log10_of_the_prefactor_of_exp(−ΔH/RT)_per_s": 21.7}}, "300 °C": {"log10_of_the_rate_per_s": {"ωB97M-V": -0.1, "PBE0-D3(BJ)": 1.3, "r²SCAN-D4": 1.8, "ωB97M(2)": -0.3}, "spread_across_methods_in_powers_of_ten": 2.0, "in_ωB97M-V": {"set_by": "the products' parting", "ΔH_kJ_per_mol": 236, "log10_of_the_prefactor_of_exp(−ΔH/RT)_per_s": 21.5}}, "400 °C": {"log10_of_the_rate_per_s": {"ωB97M-V": 3.1, "PBE0-D3(BJ)": 4.2, "r²SCAN-D4": 4.6, "ωB97M(2)": 2.9}, "spread_across_methods_in_powers_of_ten": 1.7, "in_ωB97M-V": {"set_by": "the products' parting", "ΔH_kJ_per_mol": 235, "log10_of_the_prefactor_of_exp(−ΔH/RT)_per_s": 21.3}}}, "species": [{"species": "[Sr(NEt2)2]2", "name": "bis(diethylamido)strontium dimer", "formula": "C16H40N4Sr2", "spin": "singlet", "starts_relaxed": {"by the learned potential": 144, "by DFT, until clearly higher": 4}, "in_PBE0-D3(BJ)": {"bonds_to_the_centre": [{"ligand": "NEt2", "count": 1, "distances_Å": {"Sr–N": 2.369}, "bond_order": 0.31, "relaxed_force_constant_N_per_m": 123, "ligand's_intrinsic_charge_e": -0.9}, {"ligand": "NEt2", "count": 1, "binds": "bridging", "distances_Å": {"Sr–N": [2.463, 2.607]}, "sum_of_those_bonds'_orders": 0.37, "ligand's_intrinsic_charge_e": -0.89}, {"ligand": "NEt2", "count": 1, "binds": "bridging", "distances_Å": {"Sr–N": [2.427, 2.778]}, "sum_of_those_bonds'_orders": 0.36, "ligand's_intrinsic_charge_e": -0.88}, {"ligand": "NEt2", "count": 1, "binds": "bridging", "distances_Å": {"Sr–N": [2.416, 2.668]}, "sum_of_those_bonds'_orders": 0.39, "ligand's_intrinsic_charge_e": -0.89}], "angles_degrees": {"N–Sr–N": [77, 79, 80, 118, 131, 146]}, "distance_between_the_centres_Å": 3.267, "bond_order_between_the_centres": 0.0, "centre's_charge_e": {"intrinsic": 1.77, "Bader": 1.57}, "dipole_moment_D": 8.76, "highest_filled_level_eV": -3.97, "orbital_gap_eV": 2.79, "zero_point_energy_kJ_per_mol": 1439.6, "entropy_at_298_K_J_per_mol_K": 849, "strongest_harmonic_infrared_bands_[cm⁻¹,km/mol]": [[2847, 425], [2861, 247], [2868, 413], [2904, 222], [3112, 196]], "atoms_Å": "Sr 0.000 0.000 0.000; C -1.056 -2.208 2.528; C -0.098 -1.251 3.211; N 0.335 -0.208 2.335; C 1.206 0.689 3.028; C 1.712 1.801 2.126; H -1.976 -1.692 2.238; H -0.607 -2.643 1.627; H -1.338 -3.037 3.181; H 0.758 -1.839 3.605; H -0.599 -0.852 4.117; H 2.088 0.164 3.452; H 0.713 1.157 3.906; H 2.280 1.398 1.278; H 2.381 2.482 2.656; H 0.882 2.402 1.739; C -2.856 -1.122 -0.879; C -2.059 -2.134 -1.684; N -0.659 -1.783 -1.783; C 0.105 -2.907 -2.272; C 0.392 -4.012 -1.258; H -2.592 -1.168 0.183; H -2.691 -0.103 -1.240; H -3.927 -1.323 -0.937; H -2.205 -3.117 -1.209; H -2.531 -2.239 -2.683; H -0.378 -3.378 -3.154; H 1.093 -2.558 -2.629; H 0.963 -3.618 -0.415; H 0.962 -4.828 -1.708; H -0.536 -4.430 -0.865; Sr 0.381 -0.095 -3.243; C -1.226 3.184 -0.093; C -0.329 2.787 -1.268; N -0.789 1.677 -2.069; C -2.048 1.997 -2.697; C -2.375 1.072 -3.860; H -2.207 3.511 -0.439; H -1.397 2.364 0.615; H -0.782 4.005 0.475; H 0.676 2.559 -0.880; H -0.185 3.698 -1.880; H -2.909 1.959 -2.005; H -2.045 3.033 -3.085; H -3.358 1.292 -4.280; H -2.398 0.021 -3.548; H -1.657 1.193 -4.685; C 3.805 -1.851 -1.485; C 2.779 -0.980 -0.768; N 2.141 0.027 -1.592; C 3.029 1.154 -1.792; C 2.682 1.963 -3.033; H 4.603 -1.244 -1.918; H 3.333 -2.411 -2.295; H 4.267 -2.567 -0.800; H 3.265 -0.533 0.117; H 2.020 -1.664 -0.357; H 3.034 1.844 -0.928; H 4.075 0.830 -1.898; H 3.332 2.833 -3.134; H 2.820 1.360 -3.941; H 1.653 2.340 -3.000"}}, {"species": "Sr(NEt2)2", "name": "bis(diethylamido)strontium", "formula": "C8H20N2Sr", "spin": "singlet", "starts_relaxed": {"by the learned potential": 72, "by DFT, until clearly higher": 1}, "in_PBE0-D3(BJ)": {"bonds_to_the_centre": [{"ligand": "NEt2", "count": 2, "distances_Å": {"Sr–N": 2.316}, "bond_order": 0.35, "relaxed_force_constant_N_per_m": 143, "ligand's_intrinsic_charge_e": -0.91}], "angles_degrees": {"N–Sr–N": [122]}, "centre's_charge_e": {"intrinsic": 1.82, "Bader": 1.56}, "dipole_moment_D": 4.77, "highest_filled_level_eV": -4.54, "orbital_gap_eV": 3.3, "zero_point_energy_kJ_per_mol": 713.4, "entropy_at_298_K_J_per_mol_K": 547, "strongest_harmonic_infrared_bands_[cm⁻¹,km/mol]": [[1193, 167], [1221, 196], [1351, 144], [2877, 438], [2890, 727]], "atoms_Å": "Sr 0.000 0.000 0.000; C -0.781 -2.644 -1.738; C 0.733 -2.628 -1.866; N 1.304 -1.567 -1.099; C 2.724 -1.490 -1.259; C 3.306 -0.369 -0.416; H -1.238 -3.458 -2.303; H -1.219 -1.713 -2.123; H -1.084 -2.777 -0.690; H 0.982 -2.546 -2.943; H 1.115 -3.623 -1.562; H 3.223 -2.438 -0.977; H 3.013 -1.320 -2.315; H 4.386 -0.280 -0.541; H 2.864 0.597 -0.687; H 3.118 -0.551 0.649; C -0.254 1.829 -2.765; C 0.167 2.853 -1.725; N 0.207 2.268 -0.421; C 0.595 3.210 0.581; C 0.697 2.545 1.944; H 0.436 0.976 -2.779; H -1.265 1.457 -2.553; H -0.272 2.248 -3.772; H -0.532 3.711 -1.774; H 1.150 3.269 -2.024; H 1.574 3.679 0.357; H -0.115 4.057 0.662; H 0.974 3.249 2.730; H 1.464 1.760 1.941; H -0.266 2.106 2.237"}}], "notes_on_the_results": {"remarks": ["The dimer is bridged by 3 NEt2."]}, "run_times": ["search over shapes, conformers and spins, with the learned potential OrbMol-v2, 2 runs (31 to 62 atoms): 461 to 3,155 s each on 4 vCPUs (AMD EPYC).", "PBE0-D3(BJ) relaxations and vibrations, in the DFT code (62 atoms): 1,816 s on 32 vCPUs (AMD EPYC).", "single points in four functionals, with PBE0's charges and bond orders, in the DFT code (62 atoms): 709 s on 32 vCPUs (Intel Xeon).", "PBE0-D3(BJ) relaxations and vibrations, in the DFT code (31 atoms): 250 s on 16 vCPUs (AMD EPYC).", "single points in four functionals, with PBE0's charges and bond orders, in the DFT code (31 atoms): 246 s on 16 vCPUs (AMD EPYC).", "PBE0 single points without and with spin–orbit coupling, in the DFT code (62 atoms): 49 s on 32 vCPUs (AMD EPYC).", "PBE0 single points without and with spin–orbit coupling, in the DFT code (31 atoms): 38 s on 8 vCPUs (Intel Xeon)."]}